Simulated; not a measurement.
{"formula": "Cs3HoNb2O8", "space_group": "P-3m1", "property": "refractive index and optical absorption", "method": {"name": "r²SCAN by independent particles, moved to HSE06's gap, without excitons, local fields, phonons or spin–orbit coupling", "program": "our DFT code", "known_error": "We have no test with 4f electrons held in the core, and in our tests on 54 other crystals with direct gaps over 1.2 eV, it missed the refractive index measured below the gap by 3% on average."}, "notes": ["The 4f electrons of Ho are held in the core, so every transition from or to them is missing, and the real crystal can absorb light below these onsets.", "The onsets share the error of HSE06's gap. In our tests on 35 oxides of early transition metals to which it gave over 4 eV, HSE06's gap was always wider than the measured one, mostly an edge of absorption, by 1.0 eV on average.", "Coordinates of k are in the reciprocal axes of the conventional cell.", "The remaining notes are on the crystal's structure and ground state.", "Ho is calculated as trivalent, with its 4f electrons held in the core, so their moment and levels are left out. Its PAW file is pslibrary's, regenerated with an added f projector that was set by agreement with VASP.", "The gap in r²SCAN is usually too narrow, but the 4f levels that are left out, above all Pr's and Tb's, can really lie inside a wide gap, and make the real one narrower still."], "structure": {"cell": {"a": 6.285, "c": 8.364}, "sites": [["Cs", "1a", 0, 0, 0], ["Cs", "2d", "1/3", "2/3", 0.2816], ["Ho", "1b", 0, 0, 0.5], ["Nb", "2d", "1/3", "2/3", 0.7264], ["O", "2d", "1/3", "2/3", 0.9409], ["O", "6i", 0.1701, 0.8299, 0.6553]], "relaxed_in": "r²SCAN", "starting_structure": "a calculated one from the Alexandria database"}, "values": {"refractive_index_at_long_wavelengths": 1.8, "electronic_permittivity": 3.26, "refractive_index_at_589_nm": 1.83, "refractive_index_at_589_nm_by_polarisation": {"across c": 1.82, "along c": 1.85}, "birefringence_at_long_wavelengths": 0.026, "birefringence_at_589_nm": 0.027, "abbe_number": 41, "onset_of_direct_absorption_at_1_per_μm_eV": 6.13, "onset_above_band_gap_eV": 0.13, "onset_of_direct_absorption_at_10_per_μm_eV": 6.53, "direct_absorption_at_589_nm_per_μm": 0, "efficiency_of_an_ideal_solar_cell_0.5_μm_thick_by_direct_absorption_percent": 0.0}, "ground_state": {"method": "r²SCAN", "program": "our DFT code", "energy_above_hull_meV_per_atom": 4, "magnetic_order_without_4f_moments": "none"}, "notes_on_the_results": {"notes": ["Every transition is moved up by 1.04 eV, which makes the least direct gap 6.13 eV, as in HSE06. The band gap in HSE06 is 6.00 eV, and without phonons nothing is absorbed between the two.", "The transition across r²SCAN's least direct gap, at a point near k = (0.03, 0.03, 0.1), is weak: its Kane energy 2|p|²/m is 0.57 eV, as a mean over polarisations (0.23 across c and 1.3 along c). Several states lie at each end, and the Kane energy is summed over those at one end. The first transition at that point whose mean Kane energy is 1 eV or more lies 0.42 eV higher.", "The polarisations' onsets lie close together: their spread, from where one reaches 1 per μm to where all do, is 0.03 eV.", "Up to 13 eV, the mean ε₂, smoothed by 0.1 eV, has peaks of 4.6 at 7.2 eV, 4.3 at 8.0 eV, 4.1 at 8.7 eV and 4.9 at 9.6 eV."]}, "run_times": {"this_property": ["Our DFT code, HSE06 single point with band energies (14 atoms, 18 k-points, bands at 4 k-points): 23 s on 16 vCPUs (AMD EPYC).", "Our DFT code, r²SCAN single point with independent-particle optics (14 atoms, 72 k-points, 126 bands, k·p interpolation between the k-points): 65 s on 4 vCPUs (Intel Xeon).", "Our DFT code, r²SCAN single point with independent-particle optics (14 atoms, 72 k-points, 1 k-point for the optics, 48 empty bands): 19 s on 4 vCPUs (Intel Xeon).", "Together these used 12 vCPU-minutes."]}}